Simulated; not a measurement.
{"formula": "Tl2AgPu3O12", "space_group": "R-3m", "property": "magnetic ordering temperature, exchange couplings and magnons", "method": {"name": "r²SCAN+U (U = 1 eV on Pu) fit to collinear orders' energies, with a classical Monte Carlo", "program": "The DFT code and UppASD 6.0.2", "known_error": "Our tests had too few crystals with such spins to give its error."}, "notes": ["These values belong to the calculated collinear order, which may well not be the real one, and another order would have others.", "The couplings are from the energies of collinear orders, with the relaxed crystal held. 14 runs were made, in cells of up to 36 atoms. The k-meshes have 32 to 64 points.", "The Curie–Weiss temperature is much rougher than an ordering temperature, and can have the wrong sign where couplings compete.", "With the same couplings, quantum spins S would have mean-field and Curie–Weiss temperatures (S + 1)/S times as large as these classical ones.", "With a U the couplings and magnons may still be too strong. Classical spins order too low, which can hide that in the temperature.", "The remaining notes are on the crystal's structure and ground state.", "The ground state's two gaps alone don't show whether spin–orbit coupling has inverted the bands.", "With spin–orbit coupling a gap in r²SCAN+U is usually too narrow, unless the bands are inverted, so it needn't be nearer the real one than the gap without.", "r²SCAN+U can choose the wrong magnetic order, or give one to a crystal that really has none."], "caution": "Some of these results are doubtful; see the notes after them.", "structure": {"cell": {"a": 7.946, "c": 16.071}, "sites": [["Tl", "6c", 0, 0, 0.3949], ["Ag", "3a", 0, 0, 0], ["Pu", "9d", 0.5, 0, 0.5], ["O", "18h", 0.1271, 0.8729, 0.1445], ["O", "18h", 0.1937, 0.8063, 0.9428]], "relaxed_in": "r²SCAN+U (U = 1 eV on Pu)", "starting_structure": "a calculated one from the Alexandria database"}, "values": {"curie_temperature_K": null}, "ground_state": {"method": "r²SCAN+U", "program": "dft", "energy_above_hull_meV_per_atom": 229, "magnetic_order": "ferrimagnetic", "kind_of_order_is_decided_in_this_method": false}, "notes_on_the_results": {"notes": ["Because of the f moments of Pu, none of the figures below is given as a value.", "They are fitted to E = −Σ J e·e over pairs of unit vectors, so a positive J favours parallel spins. There are 7 couplings, out to 7.9 Å, which take in those of longer bonds. Of the couplings, 2 are too small to tell from none, and taken as none. The fit misses the energies by 0.02 meV per spin, where those energies span 9.5 meV per spin. The spins are Pu 1.0 μB, by the orders' net moments. Spin–orbit coupling is left out, and the functional describes the f moments of Pu badly, so what follows may be far from the truth.", "The chief couplings in meV, each with the first atom's number of such neighbours and how their spins lie: Pu–Pu −3.50 (4 at 3.97 Å, 67% opposed), −0.01 (4 at 5.83 Å, 67% opposed), −0.03 (4 at 6.88 Å, 67% opposed), −0.03 (4 at 7.05 Å, parallel), +0.16 (4 at 7.95 Å, parallel).", "All of one atom's couplings add up to: Pu +5.23 meV. In such a sum each counts as positive where it favours this order. In the model, parallel spins lie 9.4 meV per spin above this order, with the structure held.", "Cooled in UppASD, the model ends in a spiral or canted state, 1.3 meV per spin below this order. That gain is 32.7% of the cooled state's energy. In that state the Pu–Pu pairs at 3.97 Å that are parallel in this order have a mean cosine of −0.50, and the Pu–Pu pairs at 3.97 Å that are opposed in this order have a mean cosine of −0.50.", "In a classical Monte Carlo (UppASD) the cooled state orders at 5.9 K, against 30 K in mean field. That state isn't the collinear order that was calculated. In one direction its order has next to no stiffness, since its layers or chains are hardly coupled or since couplings cancel, and a lone layer or chain of such spins never quite orders. So the Monte Carlo's figure is only an estimate: the temperature at which the order spreads across the finite sample that was simulated, or across one of its layers. Whether and where the real crystal orders would depend on its anisotropy and on quantum fluctuations, which are left out. The Curie–Weiss temperature is −53 K for these classical spins. In a ferrimagnet the Curie–Weiss temperature describes only the susceptibility far above the transition, and says little about the transition itself.", "The remaining notes are on the crystal's structure and ground state.", "The crystal's relaxation moved far from the starting structure.", "The ground state's moments on plutonium are the spins alone, without the orbital moments that spin–orbit coupling brings. The real moments on plutonium, and their order, may be quite different, or they may vanish.", "The magnetic order is undecided, since the lowest states are too close to rank with confidence."]}, "run_times": {"this_property": ["r²SCAN+U single point, 13 runs (spin-polarised): from 61 s to 3.4 min (both of those: 36 atoms, 32 k-points) on 16 vCPUs, summing to 27 min.", "r²SCAN+U single point (18 atoms, 4×4×4 k-mesh, spin-polarised): 4.2 min on 4 vCPUs (Intel Xeon).", "UppASD, classical Heisenberg Monte Carlo temperature scan with the model's ground state (3 spins and 30 couplings per cell, supercells of some thousands of spins): 30 s on 16 vCPUs (AMD EPYC).", "Together these used 7.7 vCPU-hours."]}}